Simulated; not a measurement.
{"formula": "MgZn7Se8", "space_group": "F-43m", "property": "a dopant's or impurity's charge states, levels and formation energy", "of": {"defect": "Mo on Zn's site", "site": ["Zn", "4b", 0.5, 0.5, 0.5]}, "series": ["Guests on Zn's site in MgZn7Se8 (F-43m)", "Mo on Zn's site in different crystals"], "results": {"r²SCAN": {"method": {"name": "r²SCAN supercell at one k-point, searched from several starting structures in PBEsol, corrected for its size, and set against HSE06's band edges, with the energies of the states that are stable or nearly so from a larger supercell of 128 atoms", "program": "VASP 6.6.1 for the supercells and the alignment of the band edges, and our DFT code for the host's permittivities, gap in HSE06 and competing phases, with our own scripts for the search, the relaxations and the size correction", "known_error": "As it's run here, against 33 measured levels of 4d and 5d metals on a site (21 in Si or Ge), this method was 0.18 eV off on average, or 14% of the gap (35% at worst), and mostly too high, where guessing mid-gap is 26% off. Any that it didn't find in the gap (5) count as at its edge. That passed our mark. The tests of the method as it's run here weren't blind: the calculation, and our rules for which values count, were refined after results on those cases had been seen, though nothing was fitted to them. Formation energies were checked only for 8 interstitial 3d metals in Si, and were 0.43 eV (16%) from measured ones on average, and mostly too low.", "formation_energies": "They are VASP's, all raised by 0.01 eV, which is our DFT code's difference from it on single points at a charge of +1, each with its own elements. That is because VASP's PAW files here are lighter."}, "values": {"host_band_gap_in_HSE06_eV": 2.5, "stable_charges": [2, 1, 0, -1], "transition_levels": [{"charges": "+2/+1", "above_valence_band_eV": 1.0, "below_conduction_band_eV": 1.5}, {"charges": "+1/0", "above_valence_band_eV": 1.66, "below_conduction_band_eV": 0.84}, {"charges": "0/-1", "above_valence_band_eV": 2.43, "below_conduction_band_eV": 0.07}], "formation_energy_with_fermi_level_at_valence_band_top_eV": {"+4": 0.97, "+3": 0.48, "+2": 0.15, "+1": 1.15, "0": 2.81, "-1": 5.24}, "formation_energy_with_fermi_level_in_mid_gap_eV": 2.4, "growth_for_these_energies": {"favours_the_defect": "most", "chemical_potentials_from_elements_at_0_K_eV": {"Mo": 0.0, "Zn": -0.58}, "in_equilibrium_with": ["the phases into which the crystal would decompose, in its place", "elemental Mo", "solid MoSe₂ from the Materials Project", "solid ZnSe from the Materials Project"]}, "unpaired_electrons": {"+2": 2, "+1": 3, "0": 4, "-1": 5}}, "bader_charges": {"method": "Bader's partition of r²SCAN's density in our DFT code, on VASP's structures and spins, in units of e. They are usually much smaller than formal charges.", "by_the_cell's_charge": {"+2": {"guest": 1.29, "atom_that_it_replaces": 0.84, "nearest_neighbours": [{"element": "Se", "count": 4, "mean_charge": -0.76, "in_the_perfect_crystal": -0.84}]}, "+1": {"guest": 1.18, "atom_that_it_replaces": 0.84, "nearest_neighbours": [{"element": "Se", "count": 4, "mean_charge": -0.82, "in_the_perfect_crystal": -0.84}]}, "0": {"guest": 0.99, "atom_that_it_replaces": 0.84, "nearest_neighbours": [{"element": "Se", "count": 4, "mean_charge": -0.88, "in_the_perfect_crystal": -0.84}]}, "−1": {"guest": 0.7, "atom_that_it_replaces": 0.84, "nearest_neighbours": [{"element": "Se", "count": 4, "mean_charge": -0.91, "in_the_perfect_crystal": -0.84}]}}}, "second_code": {"method": "Our DFT code repeated the stable states in r²SCAN as single points on VASP's structures and spins, with its own PAW files and its own energies of the elements. It then searched each for a lower electronic state, with the spin free and the atoms held. The structures, the band edges, any change in a larger supercell and any hydrogen-like estimate are taken from the first calculation, so those aren't checked.", "levels_above_valence_band": {"(+2/+1)": {"VASP_eV": 1.0, "dft_eV": 1.0, "difference_as_percent_of_the_gap": 0.0}, "(+1/0)": {"VASP_eV": 1.66, "dft_eV": 1.65, "difference_as_percent_of_the_gap": -0.2}, "(0/−1)": {"VASP_eV": 2.43, "dft_eV": 2.44, "difference_as_percent_of_the_gap": 0.3}}, "formation_energy_from_the_elements_in_mid_gap": {"VASP_eV": 2.98, "dft_eV": 2.99, "difference_as_percent": 0.3}, "search_by_charge": {"+2": "It found no state more than 0.05 eV lower.", "+1": "It found no state more than 0.05 eV lower.", "0": "It found no state more than 0.05 eV lower.", "−1": "It found no state more than 0.05 eV lower."}}}, "HSE06": {"method": {"name": "HSE06 supercell at one k-point, with the atoms relaxed from where r²SCAN left them after a search in PBEsol, and corrected for its size, with r²SCAN's changes of energy in a larger supercell of 128 atoms", "program": "Our DFT code, after the semilocal runs in VASP 6.6.1, with our own scripts for the search, the relaxations and the size correction", "known_error": "As it's run here, against 33 measured levels of 4d and 5d metals on a site (21 in Si or Ge), this method was 0.12 eV off on average, or 10% of the gap (32% at worst), and mostly too high, where guessing mid-gap is 26% off. Any that it didn't find in the gap (6) count as at its edge. That passed our mark. The tests of the method as it's run here weren't blind: the calculation, and our rules for which values count, were refined after results on those cases had been seen, though nothing was fitted to them."}, "values": {"host_band_gap_eV": 2.5, "stable_charges": [2, 1, 0, -1], "transition_levels": [{"charges": "+2/+1", "above_valence_band_eV": 0.86, "below_conduction_band_eV": 1.64}, {"charges": "+1/0", "above_valence_band_eV": 1.53, "below_conduction_band_eV": 0.97}, {"charges": "0/-1", "above_valence_band_eV": 2.44, "below_conduction_band_eV": 0.05}]}}, "DD-RSH-CAM": {"method": {"name": "DD-RSH-CAM supercell at one k-point, with the atoms relaxed from where r²SCAN left them after a search in PBEsol, and corrected for its size, with r²SCAN's changes of energy in a larger supercell of 128 atoms", "program": "Our DFT code, after the semilocal runs in VASP 6.6.1, with our own scripts for the search, the relaxations and the size correction", "known_error": "As it's run here, against 31 measured levels of 4d and 5d metals on a site (21 in Si or Ge), this method was 0.17 eV off on average, or 13% of the gap (32% at worst), and mostly too high, where guessing mid-gap is 25% off. Any that it didn't find in the gap (6) count as at its edge. That passed our mark. It gave no value for 2 more. The tests of the method as it's run here weren't blind: the calculation, and our rules for which values count, were refined after results on those cases had been seen, though nothing was fitted to them."}, "values": {"host_band_gap_eV": 3.2, "stable_charges": [2, 1, 0, -1], "transition_levels": [{"charges": "+2/+1", "above_valence_band_eV": 1.04, "below_conduction_band_eV": 2.17}, {"charges": "+1/0", "above_valence_band_eV": 1.78, "below_conduction_band_eV": 1.42}, {"charges": "0/-1", "above_valence_band_eV": 2.79, "below_conduction_band_eV": 0.41}]}}}, "formation_energy_from_the_elements_in_mid_gap": {"about": "The guest comes from its element at 0 K, and any atom that it replaces returns to its own, so no compound limits their chemical potentials. The Fermi level is in the middle of HSE06's gap, and each method has its own lowest charge there. The elements have r²SCAN's structures and magnetic orders in each method, but for weak moments and moves worth under 0.05 eV, and any change that r²SCAN found in a larger supercell is added in each. Unless it's noted otherwise, the r²SCAN and rev-vdW-DF2 values are VASP's, shifted by our DFT code's difference from it on single points in r²SCAN. The HSE06 value comes from the same code and supercells as its levels, with no dispersion forces. The rev-vdW-DF2 value comes from single points in VASP on r²SCAN's structures and spins, at each charge within 0.5 eV of the lowest in r²SCAN. HSE06's and rev-vdW-DF2's formation energies haven't been checked against measurements. HSE06's value rests on elemental Mo, and a hybrid is poorly suited to a metal with partly filled d bands.", "r²SCAN": {"program": "VASP, shifted towards our DFT code", "charge": 1, "energy_eV": 2.99}, "HSE06": {"program": "our DFT code", "charge": 1, "energy_eV": 3.0, "by_charge_with_fermi_level_at_valence_band_top_eV": {"+2": 0.89, "+1": 1.75, "0": 3.28, "−1": 5.72}}, "rev-vdW-DF2": {"program": "VASP, shifted towards our DFT code", "charge": 1, "energy_eV": 3.44}, "agreement": {"on_the_sign": "they agree", "spread_eV": 0.45, "spread_as_percent_of_the_mean_size": 14}}, "explaining_quantities": {"about": "These are for the first supercell, and the charges that came out stable, except those whose energy is only an estimate. Each functional relaxes from the last one's structure, and stops once it's predicted to gain under 8 meV more (16 in r²SCAN, after its first step), so distances may be a few hundredths of an Å off its own minimum, or still the last one's. One k-point can split bonds that should be equal, by as much as 6% for a soft centre in a narrow gap, and so a splitting of that size doesn't show a real distortion. A guest's move off its site may be false too. Orbitals are Kohn–Sham ones at the supercell's one k-point, which misses the band edges, and count from that functional's own valence-band top with no correction for the cell's charge, so they aren't transition levels. The nearest atoms needn't all be bonded.", "host_band_edges_on_r²SCAN's_structure_with_the_mean_potentials_aligned": {"r²SCAN": {"valence_band_top_eV": 0.0, "conduction_band_bottom_eV": 1.95}, "HSE06": {"valence_band_top_eV": -0.34, "conduction_band_bottom_eV": 2.16}}, "host_static_permittivity_in_r²SCAN_principal_values": [9.2, 9.2, 9.2], "r²SCAN": {"moments_and_shares": "within VASP's atomic spheres", "nearest_atoms_of_the_replaced_atom_Å": {"Se": [2.47, 2.47, 2.47, 2.47]}, "by_charge": {"+2": {"nearest_atoms_Å": {"Se": [2.46, 2.47, 2.47, 2.47]}, "guest_off_its_site_Å": 0.03, "largest_move_of_a_host_atom_Å": 0.11, "the_cell's_moment_μB": 2, "moment_on_the_guest_μB": 1.7, "highest_filled_orbital": {"eV": -0.18, "percent_on_the_guest": 27}, "lowest_empty_orbital": {"eV": 1.27, "percent_on_the_guest": 65}}, "+1": {"nearest_atoms_Å": {"Se": [2.51, 2.51, 2.51, 2.56]}, "guest_off_its_site_Å": 0.1, "largest_move_of_a_host_atom_Å": 0.19, "the_cell's_moment_μB": 3, "moment_on_the_guest_μB": 2.41, "highest_filled_orbital": {"eV": 0.89, "percent_on_the_guest": 63}, "lowest_empty_orbital": {"eV": 1.6, "percent_on_the_guest": 67}}, "0": {"nearest_atoms_Å": {"Se": [2.55, 2.59, 2.63, 2.64]}, "guest_off_its_site_Å": 0.03, "largest_move_of_a_host_atom_Å": 0.18, "the_cell's_moment_μB": 4, "moment_on_the_guest_μB": 3.12, "highest_filled_orbital": {"eV": 1.41, "percent_on_the_guest": 68}, "lowest_empty_orbital": {"eV": 1.85, "percent_on_the_guest": 71}}, "-1": {"nearest_atoms_Å": {"Se": [2.65, 2.65, 2.65, 2.71]}, "guest_off_its_site_Å": 0.13, "largest_move_of_a_host_atom_Å": 0.23, "the_cell's_moment_μB": 5, "moment_on_the_guest_μB": 3.67, "highest_filled_orbital": {"eV": 1.99, "percent_on_the_guest": 74}, "lowest_empty_orbital": {"eV": 2.88, "percent_on_the_guest": 3}}}}, "HSE06": {"moments_and_shares": "Hirshfeld's and Voronoi's, in our DFT code", "nearest_atoms_of_the_replaced_atom_Å": {"Se": [2.47, 2.47, 2.47, 2.47]}, "by_charge": {"+2": {"nearest_atoms_Å": {"Se": [2.44, 2.44, 2.44, 2.44]}, "guest_off_its_site_Å": 0.04, "largest_move_of_a_host_atom_Å": 0.11, "the_cell's_moment_μB": 2, "moment_on_the_guest_μB": 1.66, "highest_filled_orbital": {"eV": -0.24, "percent_on_the_guest": 10}, "lowest_empty_orbital": {"eV": 1.9, "percent_on_the_guest": 49}}, "+1": {"nearest_atoms_Å": {"Se": [2.49, 2.49, 2.49, 2.54]}, "guest_off_its_site_Å": 0.11, "largest_move_of_a_host_atom_Å": 0.18, "the_cell's_moment_μB": 3, "moment_on_the_guest_μB": 2.44, "highest_filled_orbital": {"eV": 0.74, "percent_on_the_guest": 46}, "lowest_empty_orbital": {"eV": 2.22, "percent_on_the_guest": 53}}, "0": {"nearest_atoms_Å": {"Se": [2.54, 2.56, 2.57, 2.61]}, "guest_off_its_site_Å": 0.05, "largest_move_of_a_host_atom_Å": 0.15, "the_cell's_moment_μB": 4, "moment_on_the_guest_μB": 3.21, "highest_filled_orbital": {"eV": 1.32, "percent_on_the_guest": 51}, "lowest_empty_orbital": {"eV": 2.63, "percent_on_the_guest": 56}}, "-1": {"nearest_atoms_Å": {"Se": [2.62, 2.62, 2.62, 2.67]}, "guest_off_its_site_Å": 0.11, "largest_move_of_a_host_atom_Å": 0.19, "the_cell's_moment_μB": 5, "moment_on_the_guest_μB": 3.89, "highest_filled_orbital": {"eV": 2.0, "percent_on_the_guest": 59}, "lowest_empty_orbital": {"eV": 3.43, "percent_on_the_guest": 2}}}}, "DD-RSH-CAM": {"moments_and_shares": "Hirshfeld's and Voronoi's, in our DFT code", "nearest_atoms_of_the_replaced_atom_Å": {"Se": [2.47, 2.47, 2.47, 2.47]}, "by_charge": {"+2": {"nearest_atoms_Å": {"Se": [2.44, 2.44, 2.44, 2.44]}, "guest_off_its_site_Å": 0.04, "largest_move_of_a_host_atom_Å": 0.11, "the_cell's_moment_μB": 2, "moment_on_the_guest_μB": 1.74, "highest_filled_orbital": {"eV": -0.27, "percent_on_the_guest": 4}, "lowest_empty_orbital": {"eV": 2.38, "percent_on_the_guest": 49}}, "+1": {"nearest_atoms_Å": {"Se": [2.48, 2.48, 2.48, 2.53]}, "guest_off_its_site_Å": 0.12, "largest_move_of_a_host_atom_Å": 0.19, "the_cell's_moment_μB": 3, "moment_on_the_guest_μB": 2.49, "highest_filled_orbital": {"eV": 0.63, "percent_on_the_guest": 41}, "lowest_empty_orbital": {"eV": 2.8, "percent_on_the_guest": 53}}, "0": {"nearest_atoms_Å": {"Se": [2.54, 2.56, 2.57, 2.61]}, "guest_off_its_site_Å": 0.05, "largest_move_of_a_host_atom_Å": 0.15, "the_cell's_moment_μB": 4, "moment_on_the_guest_μB": 3.27, "highest_filled_orbital": {"eV": 1.26, "percent_on_the_guest": 48}, "lowest_empty_orbital": {"eV": 3.26, "percent_on_the_guest": 56}}, "-1": {"nearest_atoms_Å": {"Se": [2.62, 2.63, 2.63, 2.66]}, "guest_off_its_site_Å": 0.11, "largest_move_of_a_host_atom_Å": 0.19, "the_cell's_moment_μB": 5, "moment_on_the_guest_μB": 3.96, "highest_filled_orbital": {"eV": 2.03, "percent_on_the_guest": 57}, "lowest_empty_orbital": {"eV": 4.12, "percent_on_the_guest": 2}}}}}, "structure": {"host": {"relaxed_in": "r²SCAN", "relaxed_by": "our DFT code", "cell": {"a": 11.404}, "sites": [["Mg", "4a", 0, 0, 0], ["Zn", "4b", 0.5, 0.5, 0.5], ["Zn", "24g", 0.0001, 0.25, 0.25], ["Se", "16e", 0.128, 0.128, 0.128], ["Se", "16e", 0.6251, 0.6251, 0.6251]], "starting_structure": "an ordered model of a disordered alloy, made by putting other elements into a structure from the Materials Project or the Crystallography Open Database and relaxing it with the learned potential PET-OMat"}, "defect_in_r²SCAN": {"supercell_vectors_Å": [[0.0, 11.404, 0.0], [-11.404, 0.0, 0.0], [0.0, 0.0, 11.404]], "the_16_nearest_atoms_from_the_guest_by_charge_Å": {"+2": [["Se", -1.42, -1.42, 1.42], ["Se", 1.41, 1.41, 1.45], ["Se", 1.41, -1.45, -1.41], ["Se", -1.45, 1.41, -1.41], ["Zn", 2.89, 2.89, -0.04], ["Zn", 0.04, 2.89, -2.89], ["Zn", 2.89, 0.04, -2.89], ["Zn", 2.89, -0.09, 2.93], ["Zn", -0.09, 2.89, 2.93], ["Zn", -0.09, -2.93, -2.89], ["Zn", -2.93, -0.09, -2.89], ["Zn", 2.89, -2.93, 0.09], ["Zn", -2.93, 2.89, 0.09], ["Zn", -2.93, -2.93, -0.05], ["Zn", 0.05, -2.93, 2.93], ["Zn", -2.93, 0.05, 2.93]], "+1": [["Se", 1.5, 1.5, 1.34], ["Se", 1.5, -1.33, -1.5], ["Se", -1.33, 1.5, -1.5], ["Se", -1.47, -1.47, 1.48], ["Zn", -2.86, -2.86, -0.07], ["Zn", -2.87, 0.08, 2.87], ["Zn", 0.08, -2.87, 2.87], ["Zn", -2.82, 0.02, -2.93], ["Zn", 0.02, -2.82, -2.93], ["Zn", 2.93, -2.82, -0.02], ["Zn", -2.82, 2.93, -0.02], ["Zn", 2.93, 0.02, 2.82], ["Zn", 0.02, 2.93, 2.82], ["Zn", 2.94, 2.94, -0.1], ["Zn", 0.1, 2.95, -2.95], ["Zn", 2.95, 0.1, -2.95]], "0": [["Se", 1.47, -1.45, -1.5], ["Se", -1.49, 1.44, -1.56], ["Se", 1.56, 1.47, 1.53], ["Se", -1.51, -1.54, 1.52], ["Zn", -2.86, 2.83, -0.03], ["Zn", 0.01, 2.85, 2.88], ["Zn", 2.88, 2.85, 0.01], ["Zn", 2.86, -2.87, 0.0], ["Zn", 0.01, 2.85, -2.89], ["Zn", -0.02, -2.88, -2.87], ["Zn", 2.88, 0.01, -2.88], ["Zn", -2.88, -2.89, 0.01], ["Zn", -2.88, -0.04, 2.89], ["Zn", -0.01, -2.89, 2.9], ["Zn", -2.9, -0.05, -2.9], ["Zn", 2.9, -0.04, 2.91]], "-1": [["Se", -1.47, -1.47, 1.64], ["Se", -1.48, 1.65, -1.46], ["Se", 1.65, -1.48, -1.46], ["Se", 1.56, 1.56, 1.57], ["Zn", -2.8, 0.1, -2.79], ["Zn", 0.11, -2.8, -2.79], ["Zn", -2.8, -2.8, 0.11], ["Zn", 0.05, 2.96, -2.8], ["Zn", 2.96, 0.05, -2.8], ["Zn", -2.82, 2.96, 0.08], ["Zn", -2.81, 0.05, 2.97], ["Zn", 0.05, -2.81, 2.97], ["Zn", 2.96, -2.82, 0.08], ["Zn", 2.93, 2.92, 0.11], ["Zn", 0.1, 2.92, 2.93], ["Zn", 2.93, 0.09, 2.93]]}}}, "notes": {"on all the methods": ["Charges from +4 to −2 were calculated, in a supercell of 64 atoms whose images lie 11.4 Å apart. There, at one mean-value k-point, away from Γ, VASP relaxed 77 defect structures with PBEsol, and then, with r²SCAN, the best at each charge that the defect held. A relaxation stops, often at its first step in the second functional, once it is predicted to gain under 4 meV more in the first or 8 meV in the second (16 after its first step), and that gain is counted. One that runs out of steps may have up to 50 meV left. The size correction (after Kumagai and Oba) uses a static permittivity of 9.2. Of the structures in PBEsol, 20 began from random distortions on the reported site, at charges of +3, +2, +1, 0 and −1. Where PBEsol left other forms near the best there, the lowest few were relaxed in r²SCAN too. That stage found no clearly lower state that is counted. Afterwards the best structure on the reported site was relaxed again in r²SCAN with another net moment: 4 μB at 0. Such starting structures were picked by the spins that a hybrid or a second code had found in a first pass, by close d orbitals, or by the next charge's new spin. That gave a lower state, in the first supercell by 0.38 eV at 0 (from 0 to 4 μB). Each of two sites of Zn had its own search through the charges. The numbers here are for the site Zn1, on which the defect costs least in r²SCAN, to within 0.05 eV, at a charge of −1.", "The levels on the other site are only for information, and are from r²SCAN's energies in the first supercell, counted from HSE06's valence-band top. On Zn2 it costs 0.03 eV more in mid-gap, and has (+2/+1) at 0.97 eV; (+1/0) at 2.12 eV.", "Only the nearest neighbours are listed, so longer bonds may be left out.", "An element's sites are numbered in the order in which the structure lists them.", "Every value leaves out spin–orbit coupling, which in r²SCAN narrows the host's gap by 0.12 eV (6%).", "The host was relaxed with its symmetry kept. On a coarser k-mesh that both codes took, VASP's gap with the supercell's PAW files differs from our DFT code's in HSE06 by −0.019 eV (−0.7%), and in DD-RSH-CAM by −0.023 eV (−0.7%).", "DD-RSH-CAM's share of exact exchange comes from the electronic permittivity in r²SCAN, and wasn't made self-consistent.", "The search can still miss a lower structure. In 91 settled defects of a random sample, twelve further random starting structures at each charge that they held lowered the least energy at some Fermi level by over 0.1 eV in 11, in r²SCAN's first supercell. The median of those falls was 0.4 eV (17% of the gap), and the largest 1.9 eV. Counting unstable charges too, 27 of 424 states fell by over 0.1 eV. This record's values include no such further random structures.", "To scale any error here, 0.1 eV is 4% of this crystal's gap in HSE06. The tests and other runs of ours that the methods' notes cite mostly used earlier builds of the programs."], "on r²SCAN": ["Aligned by the mean electrostatic potential, HSE06's valence-band top lies 0.34 eV below r²SCAN's, and its conduction-band bottom 0.20 eV above r²SCAN's, whose gap is 1.95 eV with the supercell's settings. Unless it is said below, a deep level stays put while those edges move, so its depth changes by that edge's shift.", "With r²SCAN, VASP also relaxed the states that are stable or nearly so in a larger supercell, of 128 atoms whose images lie 16.1 Å apart, and corrected them likewise. That changed their energies by +0.08 eV at +2, +0.07 eV at +1, +0.04 eV at 0 and +0.05 eV at −1. The results include those changes, while the structures and the relaxation that follows a capture are the first cell's. Any other charge takes the change of the nearest one that was repeated. Counting from the valence-band top, the first cell alone gave (+2/+1) at 1.01 eV; (+1/0) at 1.70 eV; (0/−1) at 2.42 eV.", "At a charge of +2, with two unpaired electrons and 90% of the atoms' spin on one Mo, it has 4 Se at 2.47 Å, where Zn had 4 Se at 2.47 Å. At a charge of +1, with three unpaired electrons and 90% of the atoms' spin on one Mo, it has 4 Se at 2.51 to 2.56 Å, where Zn had 4 Se at 2.47 Å. At a charge of 0, with four unpaired electrons and 93% of the atoms' spin on one Mo, it has 4 Se at 2.55 to 2.64 Å, where Zn had 4 Se at 2.47 Å. At a charge of −1, with five unpaired electrons and 93% of the atoms' spin on one Mo, it has 4 Se at 2.65 to 2.71 Å, where Zn had 4 Se at 2.47 Å.", "These energies put the crystal 8 meV per atom above its competing phases of other formulas, which is within the functional's error, so it is taken as level with them, which narrows the chemical potentials' range or fixes them.", "At a charge of +2 the defect can capture an electron from the conduction-band bottom, which frees 1.50 eV. Of that relaxation, 0.07 eV is the correction for the cell's size, mostly for the ions' polarisation beyond it. The motion and its forces are only those within the cell. By the forces that set off that motion, the phonons' mean energy is 22 meV, and so the Huang–Rhys factor is 15. That makes the band 0.20 eV wide at half its height in the cold, and 0.31 eV at 300 K. The two states' parabolas cross 1.1 eV up, which is the classical barrier to capture without light. Any error in HSE06's gap passes into these energies. Stiff modes rule the phonons' mean energy, so the Huang–Rhys factor is a lower bound. This isn't the light of a transition within Mo's own d or f shells, which wasn't calculated. In our tests of an earlier version of this method in GaN, emission peaks were 0.15 to 0.9 eV too low, or 4 to 26% of its gap.", "Where Mo has a partly filled d or f shell, its levels are less sure, since r²SCAN misplaces such a shell.", "With the Fermi level at the valence-band top, the formation energy is 9.92 eV at a charge of −2. By these runs that charge is never stable, and in a larger cell the defect may not keep it.", "The size correction reaches 2.8 eV in the first supercell, so the energy at a charge of +4 and +3 is less sure. The level (0/−1) lies inside r²SCAN's own conduction band, and would leave the gap if it moved with that edge to HSE06's. The level (0/−1) lies so near the conduction-band bottom that the charge −1 may not be stable. HSE06 often makes so wide a gap too narrow, by a few tenths of an eV or, in the widest, by over 2 eV, so levels may lie further from one edge or both than is given, and one just inside the true gap may be missed. The edges' error also passes into the formation energies of charged states, and of those with a shallow or localised carrier.", "The chemical potentials rest on energies at 0 K in r²SCAN, by our DFT code, of the elements, the host and any competing phases, each relaxed within its symmetry and searched for lower magnetic states in small cells. Those phases were picked from lists of known and predicted crystals by earlier calculations and learned potentials' estimates, so one may have been missed. Unmeasured cells that seem to be only the host with a little of the guest weren't counted."], "on HSE06": ["Our DFT code then relaxed the perfect cell and ten of the defect's structures in HSE06, on the same lattice. The perfect cell's atoms hardly moved. The valence-band top and the gap of 2.50 eV are HSE06's by our DFT code for the crystal's own cell, whose atoms were relaxed likewise, but on a k-mesh and with its symmetry kept. That hardly changed the gap.", "At each structure's end our DFT code searched for a lower electronic state, with the net spin free. The atoms were held in that search, so it can miss a state that is lower only once they have moved. At a charge of −2 it found a state 0.50 eV lower, with a net moment of 4.0 μB, which isn't counted, since a carrier is in a band or a wide orbital there, which gains too much by exchange with itself in so small a cell.", "With r²SCAN, VASP also relaxed the states that are stable or nearly so in a larger supercell, of 128 atoms whose images lie 16.1 Å apart, and corrected them likewise. That changed their energies by +0.08 eV at +2, +0.07 eV at +1, +0.04 eV at 0 and +0.05 eV at −1. HSE06 wasn't run in that cell, and its energies at those charges are given the same changes. Any other charge takes the change of the nearest one that was repeated.", "Counting from the valence-band top, the study from r²SCAN's energies, in the same gap, has (+2/+1) at 1.00 eV; (+1/0) at 1.66 eV; (0/−1) at 2.43 eV.", "At a charge of +2, with two unpaired electrons and 82% of the atoms' spin on one Mo, it has 4 Se at 2.44 Å, where Zn had 4 Se at 2.47 Å. At a charge of +1, with three unpaired electrons and 81% of the atoms' spin on one Mo, it has 4 Se at 2.49 to 2.54 Å, where Zn had 4 Se at 2.47 Å. At a charge of 0, with four unpaired electrons and 80% of the atoms' spin on one Mo, it has 4 Se at 2.54 to 2.61 Å, where Zn had 4 Se at 2.47 Å. At a charge of −1, with five unpaired electrons and 78% of the atoms' spin on one Mo, it has 4 Se at 2.62 to 2.67 Å, where Zn had 4 Se at 2.47 Å.", "The defect's own relaxation in HSE06 gained 0.04 eV at +4, 0.05 eV at +3, 0.03 eV at +2, 0.01 eV at +1, 0.02 eV at 0, 0.03 eV at −1 and 0.03 eV at −2.", "Of that relaxation, 0.08 eV is the correction for the cell's size, mostly for the ions' polarisation beyond it. The motion and its forces are only those within the cell. By the forces that set off that motion, the phonons' mean energy is 23 meV, and so the Huang–Rhys factor is 14. That makes the band 0.20 eV wide at half its height in the cold, and 0.31 eV at 300 K. The two states' parabolas cross 1.2 eV up, which is the classical barrier to capture without light. Any error in HSE06's gap passes into these energies. Stiff modes rule the phonons' mean energy, so the Huang–Rhys factor is a lower bound. This isn't the light of a transition within Mo's own d or f shells, which wasn't calculated. This hybrid's light, as it's calculated here, wasn't checked against measurement.", "Where Mo has a partly filled d or f shell, its levels are less sure, since its starting structures and spins come from semilocal functionals, and a hybrid too can misplace such a shell.", "The level (0/−1) lies so near the conduction-band bottom that the charge −1 may not be stable. HSE06 often makes so wide a gap too narrow, by a few tenths of an eV or, in the widest, by over 2 eV, so levels may lie further from one edge or both than is given, and one just inside the true gap may be missed."], "on DD-RSH-CAM": ["Our DFT code then relaxed the perfect cell and ten of the defect's structures in DD-RSH-CAM, on the same lattice. The perfect cell's atoms moved by up to 0.01 Å, which gained 0.02 eV, and the defect's structures were given the same moves beforehand. The valence-band top and the gap of 3.20 eV are DD-RSH-CAM's by our DFT code for the crystal's own cell, whose atoms were relaxed likewise, but on a k-mesh and with its symmetry kept. That hardly changed the gap. DD-RSH-CAM's share of exact exchange falls from 100% at short range to 16% at long range, which is the inverse of the crystal's electronic permittivity, and is half way between at 0.4 Å.", "At each structure's end our DFT code searched for a lower electronic state, with the net spin free. The atoms were held in that search, so it can miss a state that is lower only once they have moved. At a charge of −2 it found a state 0.78 eV lower, with a net moment of 4.0 μB, which isn't counted, since a carrier is in a band or a wide orbital there, which gains too much by exchange with itself in so small a cell.", "With r²SCAN, VASP also relaxed the states that are stable or nearly so in a larger supercell, of 128 atoms whose images lie 16.1 Å apart, and corrected them likewise. That changed their energies by +0.08 eV at +2, +0.07 eV at +1, +0.04 eV at 0 and +0.05 eV at −1. DD-RSH-CAM wasn't run in that cell, and its energies at those charges are given the same changes. Any other charge takes the change of the nearest one that was repeated.", "Counting from the valence-band top, the study from r²SCAN's energies, in HSE06's gap of 2.5 eV, has (+2/+1) at 1.00 eV; (+1/0) at 1.66 eV; (0/−1) at 2.43 eV. That puts (+2/+1) 1.50 eV, (+1/0) 0.84 eV and (0/−1) 0.07 eV below HSE06's conduction-band bottom.", "At a charge of +2, with two unpaired electrons and 85% of the atoms' spin on one Mo, it has 4 Se at 2.44 Å, where Zn had 4 Se at 2.47 Å. At a charge of +1, with three unpaired electrons and 82% of the atoms' spin on one Mo, it has 4 Se at 2.48 to 2.53 Å, where Zn had 4 Se at 2.47 Å. At a charge of 0, with four unpaired electrons and 82% of the atoms' spin on one Mo, it has 4 Se at 2.54 to 2.61 Å, where Zn had 4 Se at 2.47 Å. At a charge of −1, with five unpaired electrons and 79% of the atoms' spin on one Mo, it has 4 Se at 2.62 to 2.66 Å, where Zn had 4 Se at 2.47 Å.", "The defect's own relaxation in DD-RSH-CAM gained 0.07 eV at +4, 0.07 eV at +3, 0.04 eV at +2, 0.01 eV at +1, 0.02 eV at 0, 0.03 eV at −1 and 0.09 eV at −2.", "Of that relaxation, 0.09 eV is the correction for the cell's size, mostly for the ions' polarisation beyond it. The motion and its forces are only those within the cell. By the forces that set off that motion, the phonons' mean energy is 23 meV, and so the Huang–Rhys factor is 15. That makes the band 0.21 eV wide at half its height in the cold, and 0.32 eV at 300 K. The two states' parabolas cross 1.5 eV up, which is the classical barrier to capture without light. Any error in DD-RSH-CAM's gap passes into these energies. Stiff modes rule the phonons' mean energy, so the Huang–Rhys factor is a lower bound. This isn't the light of a transition within Mo's own d or f shells, which wasn't calculated. This hybrid's light, as it's calculated here, wasn't checked against measurement.", "Where Mo has a partly filled d or f shell, its levels are less sure, since its starting structures and spins come from semilocal functionals, and a hybrid too can misplace such a shell."]}, "run_times": ["HSE06 single point, with a search for lower states, in our DFT code, 2 runs (64 atoms): 235 to 810 s each on 8 vCPUs (AMD EPYC, Intel Xeon).", "HSE06 relaxation, with a search for lower states, in our DFT code, 12 runs (64 atoms): 91 to 6,263 s each on 8 vCPUs (AMD EPYC, Intel Xeon).", "HSE06 band edges of the host in our DFT code (16 atoms): 20 s on 16 vCPUs (AMD EPYC).", "HSE06 relaxation of the host's own cell in our DFT code (16 atoms): 105 s on 8 vCPUs (Intel Xeon).", "HSE06 band edges of the host in our DFT code (16 atoms): 64 s on 8 vCPUs (AMD EPYC).", "DD-RSH-CAM single point, with a search for lower states, in our DFT code, 2 runs (64 atoms): 280 to 1,526 s each on 8 vCPUs (AMD EPYC, Intel Xeon).", "DD-RSH-CAM relaxation, with a search for lower states, in our DFT code, 12 runs (64 atoms): 210 to 8,950 s each on 8 vCPUs (AMD EPYC, Intel Xeon).", "DD-RSH-CAM band edges of the host in our DFT code (16 atoms): 48 s on 16 vCPUs (AMD EPYC).", "DD-RSH-CAM relaxation of the host's own cell in our DFT code (16 atoms): 224 s on 8 vCPUs (Intel Xeon).", "DD-RSH-CAM band edges of the host in our DFT code (16 atoms): 260 s on 8 vCPUs (Intel Xeon).", "HSE06 single point of a reference in our DFT code, 2 runs (1 to 2 atoms): 11 to 15 s each on 8 vCPUs (AMD EPYC).", "r²SCAN single point, with a search for lower states, in our DFT code, 5 runs (64 atoms): 57 to 367 s each on 8 vCPUs (AMD EPYC, Intel Xeon).", "r²SCAN single point of a reference in our DFT code, 2 runs (1 to 2 atoms): 4 s each on 8 vCPUs (AMD EPYC)."]}